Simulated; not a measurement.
{"formula": "Rb2O2", "space_group": "Immm", "property": "Bader charges", "method": {"name": "r²SCAN, with Bader's analysis of the density", "program": "our DFT code", "known_error": "In our tests on over 100 crystals, our DFT code's and VASP's mean charges of an element differed by 0.01 e in the median, and by about 0.3 e at most, in perchlorates, where our DFT code's match a calculation with all the electrons."}, "notes": ["A Bader charge is not an oxidation state: in a salt it's usually smaller, and in an alloy it also counts how the atoms share the space.", "Our own script averages the atoms' charges, and gives any maximum of the density on a bond between two like atoms of a non-metal or metalloid to those atoms.", "The remaining notes are on the crystal's structure and ground state.", "The gap in r²SCAN is typically 20 to 30% too narrow, by our tests."], "values": {"mean_charges_e": {"Rb": 0.82, "O": -0.82}, "mean_basin_volumes_Å3": {"Rb": 26.2, "O": 16.5}}, "structure": {"cell": {"a": 4.178, "b": 5.993, "c": 7.061}, "sites": [["Rb", "4i", 0, 0, 0.2561], ["O", "4g", 0, 0.3744, 0]], "relaxed_in": "r²SCAN", "starting_structure": "a calculated one from the Materials Project"}, "ground_state": {"method": "r²SCAN", "program": "our DFT code", "energy_above_hull_meV_per_atom": 0, "magnetic_order": "none"}, "notes_on_the_results": {"notes": ["The basins leave out 3% of the cell, where the density is under 0.001 electrons per bohr³."]}, "run_times": {"this_property": ["Our DFT code, r²SCAN single point with Bader charges (4 atoms, 500 k-points): 4 s on 4 vCPUs (AMD EPYC)."]}}